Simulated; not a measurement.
{"formula": "SrYCoO4", "space_group": "I4mm", "property": "electronic permittivity and Born charges", "method": {"name": "HSE06 perturbation theory, with the ions held, on the structure from r²SCAN+U (U = 2.3 eV on Co)", "program": "dft", "known_error": "In our tests of HSE06 on 19 crystals without moments, the electronic permittivity was typically 2% from the measured one, and at worst 35% too low."}, "notes": ["The indices and the reflectance, at normal incidence, hold well below the gap and above the vibrations, and the polarisability is by Clausius and Mossotti's relation. A single permittivity is a mean over directions, and the single index and the reflectance follow from the mean electronic permittivity. The principal indices are listed lowest first, and the birefringence is their spread.", "Tensors have x along a and y in the plane of a and b, and a Born tensor is that of the atom at its site's listed position, with a row for each direction of the field. An element's sites are numbered in the structure's order.", "The structure's stability wasn't tested in HSE06.", "The remaining notes are on the crystal's structure and ground state.", "In a compound of low-spin Fe, Co or Ni without moments, the gap in r²SCAN+U can be too wide as well as too narrow."], "values": {"electronic_permittivity": 4.8, "refractive_index": 2.19, "principal_refractive_indices": [2.184, 2.184, 2.203], "birefringence": 0.019, "reflectance_below_the_gap": 0.139, "electronic_polarisability_Å3_per_formula_unit": 11.1, "electronic_permittivity_tensor": [[4.77, 0, 0], [0, 4.77, 0], [0, 0, 4.85]], "born_charges_e": [{"site": "Sr", "mean": 2.58, "tensor": [[2.43, 0, 0], [0, 2.43, 0], [0, 0, 2.88]]}, {"site": "Y", "mean": 3.77, "tensor": [[3.73, 0, 0], [0, 3.73, 0], [0, 0, 3.84]]}, {"site": "Co", "mean": 3.17, "tensor": [[3.43, 0, 0], [0, 3.43, 0], [0, 0, 2.66]]}, {"site": "O1", "mean": -2.38, "tensor": [[-1.73, 0, 0], [0, -1.73, 0], [0, 0, -3.7]]}, {"site": "O2", "mean": -2.33, "tensor": [[-2.04, 0, 0], [0, -2.04, 0], [0, 0, -2.92]]}, {"site": "O3", "mean": -2.4, "tensor": [[-3.9, 0, 0], [0, -1.92, 0], [0, 0, -1.38]]}]}, "structure": {"cell": {"a": 3.73, "c": 11.929}, "sites": [["Sr", "2a", 0, 0, 0], ["Y", "2a", 0, 0, 0.28], ["Co", "2a", 0, 0, 0.6398], ["O", "2a", 0, 0, 0.4699], ["O", "2a", 0, 0, 0.8018], ["O", "4b", 0, 0.5, 0.1554]], "relaxed_in": "r²SCAN+U (U = 2.3 eV on Co)", "starting_structure": "a calculated one from the Materials Project"}, "ground_state": {"method": "r²SCAN+U", "program": "dft", "energy_above_hull_meV_per_atom": 54, "magnetic_order": "none"}, "run_times": {"this_property": ["HSE06 single point (7 atoms, 75 k-points): 14 s on 16 vCPUs (Intel Xeon).", "HSE06 DFPT permittivity and Born charges with their ground state (7 atoms, 75 k-points, further k-points of its own for the field's response): 50 s on 16 vCPUs (Intel Xeon).", "Together these used 17 vCPU-minutes."]}}